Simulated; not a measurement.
{"material": "amorphous Sc₂Si₂O₇ on GaN", "family": "amorphous insulators on GaN and silicon carbide", "design": {"channel": "GaN", "host": "Si", "guest": "Sc", "share": 0.5, "nitrogen": 0}, "what": "one cell of amorphous Sc₂Si₂O₇", "formula": "Sc20O70Si20", "method": "Quenched from the melt with the learned potential PET-MAD, which also gave the vibrations, and relaxed with its cell in r²SCAN (our DFT code). The gap with vibrations is from one snapshot, so its difference from the gap at rest is noisy. A gap is at Γ. It passes over one filled level for every 20 anions, and up to as many empty ones that are spread over fewer than ten atoms. The optical permittivity is from r²SCAN in VASP.", "check_against_measurements": {"summary": "Barriers for holes were compared with 18 photoemission values from three groups, mostly of simple oxides on GaN. A change of insulator within one group's values was 0.63 eV off, against 1.03 eV for predicting no change, but among the metal oxides alone it was hardly better than predicting no change. Barriers for electrons failed the same check (1.6 eV off, no better than no change), and oxynitrides, the interface's own dipole and the other properties are unchecked.", "properties": {"barrier for holes": {"bar": "missed, with an error in a change of 0.63 eV, where 0.5 was allowed and predicting no change gives 1.03", "least_change_taken_as_resolved": "0.65 eV"}}, "failed": {"barrier for electrons": "an error in a change of 1.63 eV, against a bar of 0.50 and 1.60 for predicting no change"}}, "known_limit": "Against 12 measured cases on GaN and SiC, ten of this method's conduction edges were within about 0.8 eV, as often high as low. MgO's was about 3 eV too low, and that of an oxide of Al and Ti 1.5 eV too high. So a change in the barrier for electrons between insulators was no better than predicting none.", "caveats": ["By our own rule, a cell is partly crystallised if its cations' strongest Bragg peak is over half a perfect crystal's. Glassy ones have 0.15 to 0.4 of it, and some lie between.", "The hybrid's gaps of these glasses can miss those of real films by about 2 eV either way. Silica's is 9.9 eV against a measured 8.9 (Afanas'ev and Stesmans, 2000), and MgO's barriers on GaN are 2.3 eV for holes and 0.1 for electrons, against a measured 1.2 and 2.8 (Supardan and colleagues, 2019)."], "quench_ps": 14.1, "partly_crystallised": false, "density_g_cm3": 2.634, "optical_permittivity_zz": 2.732, "gap_ev": {"r2scan": 4.751, "hse06": 5.874, "dielectric_dependent_pbe0": 7.751, "dielectric_dependent_pbe0_with_vibrations": 7.341}, "cations": {"Sc": {"anions_around": 5.3, "median_bond_angstrom": 2.075}, "Si": {"anions_around": 4.0, "median_bond_angstrom": 1.629}}, "largest_force_left_ev_angstrom": 0.034, "structure_from_learned_potential": {"lattice_angstrom": [[11.77, 0.0, 0.0], [0.0, 11.77, 0.0], [0.0, 0.0, 11.77]], "sites_fractional": [["Sc", 0.4785, 0.0759, 0.3592], ["O", 0.4688, 0.6041, 0.8495], ["O", 0.9139, 0.1899, 0.0781], ["Sc", 0.7693, 0.9204, 0.9316], ["O", 0.1062, 0.6323, 0.3415], ["O", 0.8285, 0.1783, 0.7103], ["O", 0.5662, 0.244, 0.0707], ["Si", 0.711, 0.2123, 0.4589], ["O", 0.568, 0.0502, 0.734], ["O", 0.0197, 0.8365, 0.4097], ["O", 0.8696, 0.6398, 0.4116], ["O", 0.8117, 0.9908, 0.3802], ["O", 0.69, 0.11, 0.5449], ["O", 0.4642, 0.1166, 0.919], ["Si", 0.7252, 0.9588, 0.269], ["Sc", 0.1575, 0.9609, 0.3518], ["Si", 0.3085, 0.2345, 0.1815], ["O", 0.6207, 0.7437, 0.7048], ["Sc", 0.8455, 0.8038, 0.4069], ["Si", 0.067, 0.4104, 0.5415], ["O", 0.0101, 0.3744, 0.9898], ["Sc", 0.5624, 0.3104, 0.2354], ["Sc", 0.0136, 0.9947, 0.8836], ["O", 0.1696, 0.4791, 0.605], ["Si", 0.1154, 0.7368, 0.4293], ["O", 0.8597, 0.9559, 0.7903], ["O", 0.1627, 0.5404, 0.9678], ["O", 0.1157, 0.6927, 0.5608], ["O", 0.7411, 0.7577, 0.9617], ["Si", 0.2481, 0.0012, 0.7068], ["Si", 0.9455, 0.2581, 0.9628], ["O", 0.5745, 0.8991, 0.8982], ["O", 0.0784, 0.4223, 0.4052], ["O", 0.7628, 0.539, 0.6591], ["Sc", 0.5643, 0.469, 0.8221], ["Sc", 0.4557, 0.5826, 0.506], ["O", 0.6636, 0.3255, 0.7488], ["Si", 0.8888, 0.5102, 0.698], ["O", 0.469, 0.0283, 0.5284], ["O", 0.4211, 0.21, 0.2592], ["O", 0.7353, 0.3168, 0.1792], ["Si", 0.625, 0.7556, 0.5679], ["Sc", 0.9595, 0.0368, 0.1462], ["O", 0.3592, 0.5216, 0.3889], ["O", 0.9109, 0.9448, 0.0141], ["Sc", 0.0607, 0.6693, 0.8731], ["Sc", 0.9638, 0.5335, 0.3091], ["Si", 0.4617, 0.2429, 0.9782], ["Si", 0.5902, 0.3366, 0.6266], ["O", 0.0705, 0.4939, 0.1758], ["Sc", 0.7928, 0.609, 0.0148], ["O", 0.1172, 0.9368, 0.189], ["O", 0.2372, 0.1162, 0.1829], ["Si", 0.2487, 0.8596, 0.9209], ["Si", 0.9073, 0.0853, 0.4206], ["Sc", 0.7794, 0.0067, 0.6401], ["O", 0.8142, 0.5362, 0.1705], ["Si", 0.4722, 0.1014, 0.6437], ["O", 0.2966, 0.9145, 0.8046], ["O", 0.6193, 0.4623, 0.2826], ["O", 0.2396, 0.9387, 0.5869], ["O", 0.6868, 0.3369, 0.5253], ["O", 0.1221, 0.0469, 0.7427], ["O", 0.9956, 0.1827, 0.8607], ["O", 0.3458, 0.1007, 0.6999], ["O", 0.6368, 0.6337, 0.4975], ["O", 0.6143, 0.2076, 0.3612], ["O", 0.9314, 0.0524, 0.5543], ["O", 0.1096, 0.8416, 0.9011], ["O", 0.7688, 0.8292, 0.2576], ["O", 0.5928, 0.9771, 0.2909], ["O", 0.0638, 0.2829, 0.5892], ["Si", 0.5643, 0.0341, 0.8739], ["O", 0.8063, 0.279, 0.9229], ["O", 0.7327, 0.8432, 0.5428], ["Si", 0.2038, 0.6114, 0.6294], ["Si", 0.1905, 0.016, 0.1015], ["O", 0.328, 0.9939, 0.3606], ["O", 0.7727, 0.0446, 0.1698], ["O", 0.5256, 0.4558, 0.6371], ["O", 0.2794, 0.9468, 0.0249], ["O", 0.0125, 0.0739, 0.334], ["O", 0.9474, 0.4776, 0.5736], ["O", 0.3334, 0.6379, 0.6012], ["O", 0.8303, 0.4283, 0.3551], ["O", 0.2313, 0.8054, 0.3995], ["O", 0.3035, 0.7402, 0.9531], ["O", 0.1928, 0.634, 0.7661], ["Sc", 0.0042, 0.1635, 0.6809], ["Sc", 0.7337, 0.1842, 0.0682], ["O", 0.2487, 0.3447, 0.2285], ["O", 0.092, 0.0679, 0.023], ["O", 0.8415, 0.2072, 0.4135], ["O", 0.4978, 0.7826, 0.5176], ["Sc", 0.2161, 0.483, 0.3135], ["O", 0.5021, 0.2336, 0.6156], ["Sc", 0.3616, 0.8814, 0.4891], ["Sc", 0.7674, 0.5249, 0.4902], ["Si", 0.7943, 0.2879, 0.7823], ["Sc", 0.308, 0.5933, 0.8868], ["O", 0.8874, 0.3876, 0.7636], ["O", 0.9539, 0.6072, 0.7661], ["O", 0.3449, 0.2544, 0.0494], ["O", 0.6832, 0.0781, 0.9331], ["Sc", 0.5973, 0.724, 0.8632], ["O", 0.4713, 0.3501, 0.8941], ["O", 0.6785, 0.5496, 0.9121], ["Si", 0.0542, 0.4954, 0.0414], ["Si", 0.7498, 0.4388, 0.2433], ["O", 0.9636, 0.596, 0.0005]]}, "structure_after_r2scan": {"lattice_angstrom": [[11.829, -0.081, -0.302], [-0.081, 11.698, 0.048], [-0.302, 0.048, 11.765]], "sites_fractional": [["Sc", 0.4751, 0.0717, 0.3587], ["O", 0.4642, 0.5959, 0.8533], ["O", 0.9121, 0.187, 0.0783], ["Sc", 0.7672, 0.9161, 0.9305], ["O", 0.1052, 0.6307, 0.3531], ["O", 0.8296, 0.1824, 0.706], ["O", 0.5644, 0.2327, 0.0736], ["Si", 0.709, 0.2088, 0.462], ["O", 0.5571, 0.0569, 0.7368], ["O", 0.0139, 0.835, 0.4124], ["O", 0.8626, 0.636, 0.402], ["O", 0.8071, 0.9904, 0.3832], ["O", 0.6849, 0.1057, 0.5464], ["O", 0.4586, 0.1003, 0.9257], ["Si", 0.7196, 0.9593, 0.268], ["Sc", 0.155, 0.9654, 0.3642], ["Si", 0.3088, 0.2404, 0.1779], ["O", 0.623, 0.7298, 0.7008], ["Sc", 0.8413, 0.8006, 0.4081], ["Si", 0.0871, 0.4093, 0.5438], ["O", 0.0147, 0.3717, 0.9962], ["Sc", 0.5663, 0.3066, 0.2334], ["Sc", 0.0107, 0.9931, 0.8862], ["O", 0.1926, 0.4842, 0.6028], ["Si", 0.1109, 0.7382, 0.4369], ["O", 0.8562, 0.9554, 0.7925], ["O", 0.165, 0.5424, 0.9751], ["O", 0.1132, 0.6957, 0.5692], ["O", 0.7413, 0.7507, 0.9569], ["Si", 0.2424, 0.0081, 0.7093], ["Si", 0.9462, 0.2562, 0.965], ["O", 0.5731, 0.8918, 0.8903], ["O", 0.093, 0.4141, 0.4064], ["O", 0.7754, 0.5376, 0.6279], ["Sc", 0.5546, 0.4595, 0.8208], ["Sc", 0.4523, 0.5933, 0.5121], ["O", 0.6653, 0.329, 0.7436], ["Si", 0.8986, 0.511, 0.6796], ["O", 0.4593, 0.0327, 0.5309], ["O", 0.4213, 0.2138, 0.26], ["O", 0.7348, 0.3142, 0.1738], ["Si", 0.6271, 0.756, 0.566], ["Sc", 0.958, 0.0335, 0.1495], ["O", 0.3599, 0.5304, 0.391], ["O", 0.9098, 0.9404, 0.0161], ["Sc", 0.0632, 0.6675, 0.8681], ["Sc", 0.9673, 0.5305, 0.3147], ["Si", 0.4584, 0.2292, 0.9786], ["Si", 0.5892, 0.3406, 0.6205], ["O", 0.0706, 0.5005, 0.1793], ["Sc", 0.7961, 0.6015, 0.0067], ["O", 0.1152, 0.9409, 0.1983], ["O", 0.2322, 0.125, 0.1868], ["Si", 0.2493, 0.8654, 0.9267], ["Si", 0.905, 0.0852, 0.4242], ["Sc", 0.7851, 0.0044, 0.6375], ["O", 0.8185, 0.5313, 0.1649], ["Si", 0.4626, 0.1085, 0.6439], ["O", 0.2936, 0.9237, 0.8113], ["O", 0.6348, 0.4587, 0.2888], ["O", 0.2322, 0.9459, 0.5883], ["O", 0.6813, 0.3357, 0.5209], ["O", 0.1186, 0.0499, 0.7469], ["O", 0.9948, 0.1826, 0.8643], ["O", 0.3388, 0.1102, 0.6988], ["O", 0.628, 0.6393, 0.4867], ["O", 0.6159, 0.2021, 0.3573], ["O", 0.9334, 0.0527, 0.5587], ["O", 0.1109, 0.8413, 0.9023], ["O", 0.7591, 0.8284, 0.2589], ["O", 0.5887, 0.9785, 0.2871], ["O", 0.083, 0.2827, 0.5974], ["Si", 0.5593, 0.0283, 0.8733], ["O", 0.8096, 0.2816, 0.9174], ["O", 0.7366, 0.8414, 0.5466], ["Si", 0.2114, 0.6194, 0.6334], ["Si", 0.187, 0.0181, 0.1101], ["O", 0.3243, 0.9912, 0.3623], ["O", 0.7709, 0.0424, 0.1692], ["O", 0.5262, 0.4603, 0.6326], ["O", 0.2738, 0.9504, 0.0355], ["O", 0.0067, 0.0751, 0.3396], ["O", 0.9719, 0.4773, 0.5709], ["O", 0.3339, 0.6646, 0.601], ["O", 0.841, 0.4205, 0.3524], ["O", 0.2245, 0.8084, 0.4075], ["O", 0.3114, 0.7483, 0.9585], ["O", 0.2001, 0.6325, 0.771], ["Sc", 0.0056, 0.1713, 0.6857], ["Sc", 0.7332, 0.1809, 0.0643], ["O", 0.2574, 0.3575, 0.2149], ["O", 0.0864, 0.0665, 0.028], ["O", 0.8387, 0.2067, 0.4224], ["O", 0.5007, 0.7929, 0.5182], ["Sc", 0.2172, 0.4859, 0.3128], ["O", 0.4971, 0.2392, 0.6099], ["Sc", 0.3572, 0.8808, 0.5007], ["Sc", 0.7489, 0.5233, 0.4639], ["Si", 0.7971, 0.2923, 0.7764], ["Sc", 0.3098, 0.597, 0.902], ["O", 0.8899, 0.3921, 0.7552], ["O", 0.9563, 0.6115, 0.755], ["O", 0.344, 0.2481, 0.0456], ["O", 0.6805, 0.074, 0.9325], ["Sc", 0.5951, 0.7167, 0.8588], ["O", 0.4719, 0.3327, 0.8896], ["O", 0.6766, 0.5414, 0.9042], ["Si", 0.0566, 0.4965, 0.0438], ["Si", 0.7586, 0.433, 0.239], ["O", 0.9657, 0.5929, 0.9921]]}, "run_times": ["r²SCAN and HSE06 on the channel's crystal in our DFT code (4 atoms): 11 s on 16 vCPUs (Intel Xeon).", "melt, quench and vibrations of the glass with PET-MAD, 6 runs (110 atoms): 1,724 to 2,504 s each on 4 vCPUs (AMD EPYC).", "r²SCAN relaxation of the glass in our DFT code, 6 runs (110 atoms): 144 to 370 s each on 16 vCPUs (AMD EPYC, Intel Xeon).", "levels of the glass in our DFT code, once with HSE06 and twice with dielectric-dependent PBE0, 6 runs (110 atoms): 204 to 1,012 s each on 16 vCPUs (AMD EPYC).", "melt and quench of the insulator on the channel with PET-MAD, 10 runs (298 atoms): 1,475 to 3,353 s each on 16 vCPUs (AMD EPYC).", "r²SCAN relaxation of the stack in our DFT code, 10 runs (388 atoms): 315 to 712 s each on 16 vCPUs (AMD EPYC, Intel Xeon)."]}